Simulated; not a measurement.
{"formula": "C14H16N2O5S", "space_group": "P-1", "property": "Bader charges", "method": {"name": "r²SCAN+rVV10, with Bader's analysis of the density", "program": "our DFT code", "known_error": "In our tests on over 100 crystals, our DFT code's and VASP's mean charges of an element differed by 0.01 e in the median, and by about 0.3 e at most, in perchlorates, where our DFT code's match a calculation with all the electrons."}, "notes": ["Sites are numbered by element in the order of the structure's list, and are given only where an element's atoms differ by 0.05 e or more.", "A Bader charge is not an oxidation state: in a salt it's usually smaller, and in an alloy it also counts how the atoms share the space.", "Our own script averages the atoms' charges, and gives any maximum of the density on a bond between two like atoms of a non-metal or metalloid to those atoms.", "The remaining notes are on the crystal's structure and ground state.", "In a crystal of molecules, the gap in r²SCAN+rVV10 was typically 35 to 45% narrower than by G₀W₀ in our tests."], "values": {"mean_charges_e": {"C": 0.45, "H": 0.14, "O": -1.21, "N": -1.32, "S": 0.15}, "charges_of_unlike_sites_e": {"C1": 0.43, "C2": -0.14, "C3": 0.04, "C4": -0.03, "C5": -0.03, "C6": 1.19, "C7": 1.15, "C8": 0.43, "C9": 0.58, "C10": 0.0, "C11": 1.61, "C12": -0.02, "C13": 1.07, "C14": -0.03, "H1": 0.06, "H2": 0.05, "H3": 0.09, "H4": 0.11, "H5": 0.05, "H6": 0.08, "H7": 0.09, "H8": 0.07, "H9": 0.04, "H10": 0.07, "H11": 0.07, "H12": 0.07, "H13": 0.66, "H14": 0.64, "H15": 0.09, "H16": 0.06, "O1": -1.16, "O2": -1.17, "O3": -1.23, "O4": -1.26, "O5": -1.24}, "mean_basin_volumes_Å3": {"C": 9.2, "H": 6.0, "O": 15.2, "N": 14.5, "S": 23.5}}, "structure": {"cell": {"a": 6.72, "b": 10.17, "c": 10.719, "alpha": 77.41, "beta": 86.84, "gamma": 89.22}, "sites": [["C", "2i", 0.0177, 0.3307, 0.3905], ["C", "2i", 0.1656, 0.289, 0.0106], ["C", "2i", 0.1854, 0.5717, 0.2556], ["C", "2i", 0.18, 0.9967, 0.7321], ["C", "2i", 0.2185, 0.1308, 0.6796], ["C", "2i", 0.284, 0.6827, 0.1791], ["C", "2i", 0.2858, 0.4501, 0.2651], ["C", "2i", 0.2883, 0.9118, 0.0745], ["C", "2i", 0.3319, 0.9003, 0.7332], ["C", "2i", 0.4072, 0.1719, 0.6241], ["C", "2i", 0.4434, 0.3147, 0.5688], ["C", "2i", 0.4429, 0.9249, 0.3767], ["C", "2i", 0.4542, 0.4451, 0.86], ["C", "2i", 0.4785, 0.0591, 0.3219], ["H", "2i", 0.0193, 0.3846, 0.468], ["H", "2i", 0.0173, 0.7749, 0.5711], ["H", "2i", 0.0185, 0.2902, 0.0587], ["H", "2i", 0.0386, 0.5811, 0.299], ["H", "2i", 0.0336, 0.9635, 0.7737], ["H", "2i", 0.0905, 0.6257, 0.6788], ["H", "2i", 0.1022, 0.2051, 0.6809], ["H", "2i", 0.1647, 0.2262, 0.9403], ["H", "2i", 0.1853, 0.9961, 0.068], ["H", "2i", 0.277, 0.2528, 0.0803], ["H", "2i", 0.2969, 0.8937, 0.42], ["H", "2i", 0.3147, 0.886, 0.9816], ["H", "2i", 0.37, 0.5581, 0.5312], ["H", "2i", 0.3979, 0.7069, 0.7821], ["H", "2i", 0.3626, 0.1341, 0.3224], ["H", "2i", 0.4289, 0.9356, 0.1105], ["O", "2i", 0.1914, 0.8018, 0.1631], ["O", "2i", 0.213, 0.3316, 0.329], ["O", "2i", 0.2878, 0.773, 0.7901], ["O", "2i", 0.3237, 0.4043, 0.5849], ["O", "2i", 0.3871, 0.659, 0.4993], ["N", "2i", 0.4627, 0.6763, 0.1215], ["N", "2i", 0.467, 0.4402, 0.209], ["S", "2i", 0.2175, 0.4609, 0.9316]], "relaxed_in": "r²SCAN+rVV10", "starting_structure": "a measured one from the Crystallography Open Database"}, "ground_state": {"method": "r²SCAN+rVV10", "program": "our DFT code", "energy_above_hull_meV_per_atom": 204, "magnetic_order": "none"}, "run_times": {"this_property": ["Our DFT code, r²SCAN+rVV10 single point with Bader charges (76 atoms, 54 k-points): 73 s on 16 vCPUs (Intel Xeon)."]}}